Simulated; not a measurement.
{"formula": "Pb2PdBr6", "space_group": "P2_1/c", "property": "phonon spectrum", "method": {"name": "harmonic phonons by finite displacements in r²SCAN+rVV10", "program": "The DFT code for the forces and phonopy 4.13 for the interpolation, with our own scripts for the force constants and sums", "known_error": "In our tests of r²SCAN on insulators without moments, the highest optical frequency at Γ, without any longitudinal shift, was typically 1.3% from the measured one (91 crystals) and the entropy at 298 K 1.2% (62), with nine in ten within about 6 and 4%, but one soft polar mode was 30% too low."}, "notes": ["The force constants are from frozen waves at 8 distinct wavevectors, on a superlattice that is at least 13 Å across.", "The LO–TO splitting is from Born charges and ε∞ found by perturbation theory with r²SCAN.", "The optical frequencies at Γ are without the shift of the longitudinal modes.", "The sums over the modes are given whether or not the crystal survives to each temperature, and leave out anharmonicity and thermal expansion.", "An instability between the calculated wavevectors could be missed, as could a weak one to a uniform strain.", "The Debye temperature is that of a Debye spectrum with the same mean frequency, and can lie far from the usual one, which rests on the sound waves.", "The dispersion's lines are in the reciprocal axes of the conventional cell, and run from Γ up to the wave that doubles the primitive cell. A point with * is interpolated, which is least sure for the lowest branches, and can make a real mode imaginary. At ζ = 0 the longitudinal modes have their shift for that direction.", "Wavevectors q are in the reciprocal axes of the conventional cell.", "The vibrations are calculated without spin–orbit coupling, which can shift them with such heavy atoms.", "The remaining notes are on the crystal's structure and ground state.", "In our tests on compounds of Rh, Ir, Pd, Pt or Au with oxygen or a halogen, the gap in r²SCAN+rVV10 was typically 30 to 50% narrower than HSE06's, which may itself be too wide."], "values": {"has_imaginary_modes": false, "highest_frequency_cm-1": 250, "optical_frequencies_at_gamma_cm-1": [29, 30, 32, 36, 36, 39, 41, 42, 46, 47, 48, 54, 57, 60, 60, 66, 74, 75, 76, 77, 78, 79, 79, 81, 85, 86, 88, 99, 100, 104, 105, 108, 112, 114, 114, 116, 126, 126, 129, 132, 136, 136, 149, 162, 166, 177, 187, 240, 242, 244, 247], "highest_longitudinal_frequency_at_gamma_cm-1": 250, "frequencies_at_zone_boundary_cm-1": {"q = (1/2, 0, 0)": [22, 23, 23, 26, 31, 34, 39, 39, 39, 40, 42, 44, 47, 48, 53, 57, 60, 64, 65, 71, 71, 74, 77, 78, 80, 81, 82, 83, 88, 90, 98, 100, 103, 106, 109, 113, 117, 122, 122, 126, 126, 127, 134, 134, 147, 156, 162, 165, 177, 187, 240, 243, 244, 249], "q = (0, 1/2, 0)": [22, 22, 27, 27, 33, 33, 40, 40, 45, 45, 49, 49, 55, 55, 58, 58, 63, 63, 67, 67, 70, 70, 72, 72, 74, 74, 80, 80, 86, 86, 100, 100, 105, 105, 112, 112, 117, 117, 121, 121, 127, 127, 138, 138, 145, 145, 166, 166, 182, 182, 242, 242, 246, 246], "q = (1/2, 1/2, 1/2)": [23, 23, 27, 27, 32, 32, 36, 36, 43, 43, 51, 51, 51, 51, 55, 55, 60, 60, 63, 63, 68, 68, 76, 76, 78, 78, 85, 85, 89, 89, 97, 97, 105, 105, 107, 107, 120, 120, 125, 125, 126, 126, 140, 140, 141, 141, 164, 164, 182, 182, 241, 241, 246, 246], "q = (0, 0, 1/2)": [24, 24, 30, 30, 35, 35, 40, 40, 42, 42, 47, 47, 54, 54, 56, 56, 60, 60, 61, 61, 74, 74, 77, 77, 80, 80, 83, 83, 86, 86, 101, 101, 108, 108, 111, 111, 115, 115, 122, 122, 129, 129, 135, 135, 146, 146, 165, 165, 182, 182, 241, 241, 246, 246], "q = (0, 1/2, 1/2)": [24, 24, 28, 28, 33, 33, 40, 40, 44, 44, 44, 44, 50, 50, 55, 55, 59, 59, 66, 66, 69, 69, 77, 77, 79, 79, 81, 81, 86, 86, 103, 103, 106, 106, 110, 110, 110, 110, 122, 122, 129, 129, 141, 141, 143, 143, 165, 165, 182, 182, 242, 242, 246, 246], "q = (1/2, 0, 1/2)": [25, 25, 30, 30, 33, 33, 37, 37, 47, 47, 48, 48, 53, 53, 55, 55, 59, 59, 65, 65, 71, 71, 73, 73, 78, 78, 84, 84, 91, 91, 102, 102, 106, 106, 110, 110, 119, 119, 123, 123, 129, 129, 134, 134, 147, 147, 165, 165, 182, 182, 241, 241, 247, 247], "q = (1/2, 1/2, 0)": [27, 27, 28, 28, 34, 34, 35, 35, 47, 47, 47, 47, 54, 54, 58, 58, 63, 63, 67, 67, 70, 70, 72, 72, 75, 75, 84, 84, 85, 85, 98, 98, 104, 104, 111, 111, 119, 119, 120, 120, 129, 129, 136, 136, 145, 145, 165, 165, 182, 182, 242, 242, 246, 246]}, "dispersion_cm-1": {"(ζ, 0, 0)": {"ζ = 0": [0, 0, 0, 29, 30, 32, 36, 39, 41, 41, 42, 47, 48, 54, 57, 60, 60, 64, 67, 75, 76, 76, 77, 79, 79, 80, 81, 85, 86, 88, 100, 100, 104, 107, 108, 114, 114, 116, 120, 126, 126, 129, 132, 136, 149, 156, 162, 166, 177, 187, 240, 243, 244, 249], "ζ = 1/4*": [12, 14, 22, 28, 29, 32, 37, 39, 39, 41, 43, 44, 49, 53, 53, 60, 61, 62, 65, 72, 73, 75, 77, 78, 80, 82, 82, 84, 86, 89, 99, 100, 104, 107, 108, 114, 115, 121, 122, 125, 125, 128, 133, 135, 148, 156, 162, 165, 177, 187, 240, 243, 244, 249], "ζ = 1/2": [22, 23, 23, 26, 31, 34, 39, 39, 39, 40, 42, 44, 47, 48, 53, 57, 60, 64, 65, 71, 71, 74, 77, 78, 80, 81, 82, 83, 88, 90, 98, 100, 103, 106, 109, 113, 117, 122, 122, 126, 126, 127, 134, 134, 147, 156, 162, 165, 177, 187, 240, 243, 244, 249]}, "(0, ζ, 0)": {"ζ = 0": [0, 0, 0, 29, 30, 33, 36, 37, 39, 41, 42, 46, 47, 52, 57, 58, 60, 66, 74, 75, 75, 76, 77, 79, 79, 79, 81, 85, 86, 88, 99, 103, 105, 108, 112, 114, 114, 116, 122, 126, 127, 129, 132, 136, 137, 149, 162, 166, 177, 187, 241, 242, 246, 247], "ζ = 1/4*": [17, 19, 26, 29, 31, 33, 35, 36, 42, 43, 47, 49, 50, 51, 57, 59, 61, 65, 67, 70, 74, 74, 74, 75, 78, 78, 80, 83, 86, 87, 100, 103, 105, 106, 109, 113, 115, 118, 118, 123, 128, 130, 130, 140, 143, 146, 164, 166, 178, 186, 242, 242, 246, 247], "ζ = 1/2": [22, 22, 27, 27, 33, 33, 40, 40, 45, 45, 49, 49, 55, 55, 58, 58, 63, 63, 67, 67, 70, 70, 72, 72, 74, 74, 80, 80, 86, 86, 100, 100, 105, 105, 112, 112, 117, 117, 121, 121, 127, 127, 138, 138, 145, 145, 166, 166, 182, 182, 242, 242, 246, 246]}, "(0, 0, ζ)": {"ζ = 0": [0, 0, 0, 29, 30, 32, 36, 39, 41, 41, 42, 47, 48, 53, 54, 60, 60, 65, 67, 75, 76, 77, 77, 79, 79, 81, 82, 85, 86, 88, 100, 100, 104, 108, 112, 114, 114, 116, 126, 126, 127, 129, 134, 136, 136, 149, 162, 166, 177, 187, 240, 242, 244, 248], "ζ = 1/4*": [14, 16, 24, 29, 32, 35, 37, 37, 41, 42, 44, 47, 50, 53, 54, 59, 59, 64, 65, 70, 74, 76, 76, 77, 80, 81, 83, 84, 85, 88, 101, 102, 103, 109, 111, 113, 114, 118, 120, 126, 127, 129, 134, 136, 141, 148, 164, 166, 178, 186, 240, 241, 245, 248], "ζ = 1/2": [24, 24, 30, 30, 35, 35, 40, 40, 42, 42, 47, 47, 54, 54, 56, 56, 60, 60, 61, 61, 74, 74, 77, 77, 80, 80, 83, 83, 86, 86, 101, 101, 108, 108, 111, 111, 115, 115, 122, 122, 129, 129, 135, 135, 146, 146, 165, 165, 182, 182, 241, 241, 246, 246]}}, "density_of_states": {"bin_width_cm-1": 20, "percent_of_modes": [1, 13, 17, 16, 9, 13, 11, 4, 5, 3, 0, 0, 7]}, "mean_frequency_cm-1": 98, "mean_frequency_by_element_cm-1": {"Pb": 54, "Pd": 147, "Br": 104}, "debye_temperature_of_the_mean_frequency_K": 188, "widest_gap_cm-1": 53, "branch_groups": [{"branches": 46, "range_cm-1": [0, 156], "kinetic_energy_percent": {"Br": 66, "Pb": 26}}, {"branches": 2, "range_cm-1": [162, 166], "kinetic_energy_percent": {"Br": 100}}, {"branches": 2, "range_cm-1": [177, 187], "kinetic_energy_percent": {"Br": 100}}, {"branches": 4, "range_cm-1": [240, 250], "kinetic_energy_percent": {"Pd": 63, "Br": 37}}], "zero_point_energy_meV_per_atom": 18.2, "vibrational_free_energy_meV_per_atom": {"50 K": 16, "100 K": 7, "200 K": -26, "298 K": -71, "600 K": -253, "1000 K": -554}, "vibrational_entropy_J_per_K_mol_atoms": {"50 K": 11.1, "100 K": 23.4, "200 K": 39.0, "298 K": 48.6, "600 K": 65.8, "1000 K": 78.5}, "isochoric_heat_capacity_J_per_K_mol_atoms": {"50 K": 14.4, "100 K": 20.7, "200 K": 23.7, "298 K": 24.3, "600 K": 24.8, "1000 K": 24.9}, "isochoric_specific_heat_at_298_K_J_per_g_K": 0.219, "mean_on_site_force_constant_N_per_m": {"Pb": 44, "Pd": 182, "Br": 63}, "rms_displacement_along_one_axis_at_298_K_Å": {"Pb": 0.16, "Pd": 0.123, "Br": 0.15}, "rms_displacement_along_one_axis_at_0_K_Å": {"Pb": 0.044, "Pd": 0.042, "Br": 0.052}, "rms_displacement_by_axis_at_298_K_Å": {"Pb": {"a": 0.16, "b": 0.162, "c": 0.158}, "Pd": {"a": 0.124, "b": 0.122, "c": 0.122}, "Br": {"a": 0.138, "b": 0.152, "c": 0.161}}}, "structure": {"cell": {"a": 9.493, "b": 6.612, "c": 8.338, "beta": 90.5}, "sites": [["Pb", "4e", 0.2771, 0.0459, 0.6174], ["Pd", "2a", 0, 0, 0], ["Br", "4e", 0.0537, 0.193, 0.3453], ["Br", "4e", 0.2452, 0.6156, 0.4737], ["Br", "4e", 0.4418, 0.1466, 0.327]], "relaxed_in": "r²SCAN+rVV10", "starting_structure": "a calculated one from the Materials Project"}, "ground_state": {"method": "r²SCAN+rVV10", "program": "dft", "energy_above_hull_meV_per_atom": 1, "magnetic_order": "none"}, "notes_on_the_results": {"notes": ["The zone's boundary is listed only where a wave doubles the cell. The softest mode there has 69% of its kinetic energy on Pb and 31% on Br, and moves the atoms mostly along c. Pb moves furthest."]}, "run_times": {"this_property": ["r²SCAN+rVV10 single point, 132 runs: from 11 s (18 atoms, 64 k-points) to 1.7 min (36 atoms, 32 k-points) on 16 vCPUs, summing to 2.2 h.", "r²SCAN DFPT permittivity and Born charges with their ground state (18 atoms, 48 k-points, further k-points of its own for the field's response): 72 s on 16 vCPUs (Intel Xeon).", "phonopy, phonon spectrum and thermal properties from given force constants (18 atoms): 5 s on 4 vCPUs (AMD EPYC).", "phonopy, phonon density of states from given force constants (18 atoms): 3 s on 4 vCPUs (AMD EPYC).", "phonopy, phonon dispersion from given force constants (18 atoms): 2 s on 4 vCPUs (AMD EPYC).", "Together these used 35 vCPU-hours."]}}